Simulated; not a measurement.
{"formula": "Zn3TeSe2", "space_group": "Cc", "property": "point defect", "of": {"defect": "Li on Zn's site", "site": ["Zn", "4a", 0.0215, 0.2409, 0.5016]}, "method": {"name": "HSE06 supercell at one k-point, with the atoms held where r²SCAN+rVV10 left them after a search in PBEsol, and corrected for its size", "program": "VASP 6.6.1, with our DFT code for the band gap and the permittivities, and pydefect 0.10.1 for the correction", "known_error": "Only two deep acceptors' levels were checked, which were 0.06 and 0.13 eV deeper than measured."}, "notes": ["Only the nearest neighbours are listed, so longer bonds may be left out.", "A shallow level's depth isn't the hybrid's own, since the model takes its mass and permittivity from the study in r²SCAN.", "The remaining notes are on the crystal's structure and ground state.", "The gap in r²SCAN+rVV10 is typically 20 to 30% too narrow, by our tests.", "With spin–orbit coupling a gap in r²SCAN+rVV10 is usually too narrow, so it needn't be nearer the real one than the gap without."], "caution": "Some of these results are doubtful; see the notes after them.", "structure": {"cell": {"a": 7.088, "b": 12.278, "c": 7.086, "beta": 109.43}, "sites": [["Zn", "4a", 0, 0.0824, 0], ["Zn", "4a", 0.0215, 0.2409, 0.5016], ["Zn", "4a", 0.0264, 0.4066, 0.0202], ["Te", "4a", 0.3911, 0.0853, 0.1315], ["Se", "4a", 0.39, 0.2541, 0.6326], ["Se", "4a", 0.3912, 0.4172, 0.1319]], "relaxed_in": "r²SCAN+rVV10", "starting_structure": "a calculated one from the Alexandria database"}, "values": {"host_band_gap_eV": 2.27, "stable_charges": [0, -1], "transition_levels": [{"charges": "0/-1", "above_valence_band_eV": 0.06, "below_conduction_band_eV": 2.21, "kind": "shallow acceptor"}]}, "ground_state": {"method": "r²SCAN+rVV10", "program": "our DFT code", "energy_above_hull_meV_per_atom": 14, "magnetic_order": "none"}, "notes_on_the_results": {"notes": ["Charges from +1 to −1 were calculated, in a supercell of 48 atoms whose images lie 10.8 Å apart. There, at one mean-value k-point, away from Γ, VASP relaxed ten defect structures with PBEsol, and then, with r²SCAN+rVV10, the best at each charge that the defect held. A relaxation stops, often at its first step in the second functional, once it is predicted to gain under 4 meV more in the first or 8 meV in the second, and that gain is counted. One that runs out of steps may have up to 50 meV left. The size correction (after Kumagai and Oba) uses a static permittivity of 9.8. Of three sites it is on the one that is lowest at a charge of −1, by 0.05 and 0.16 eV in PBEsol. Its other charges were started only there, and on another site its levels may differ.", "VASP then ran HSE06 on two of the defect's structures and on the perfect cell, with the atoms held. Those are the states that were stable in r²SCAN or might become so, and the hybrid hasn't tested any other charge. The valence-band top is the perfect cell's highest level, moved by r²SCAN's step from its k-point to the true top, and the gap of 2.3 eV is HSE06's by our DFT code. These values leave out spin–orbit coupling, which narrows the ground state's gap by 0.16 eV.", "As the Fermi level rises through the gap, the defect's charge goes from 0 to −1. (0/−1) is shallow: no deeper state of its hole was found, and a hydrogen-like model with a calculated band mass of 0.41 free-electron masses binds it by roughly 0.058 eV. No positive state was found to be stable in the gap.", "Counting from the valence-band top, the study from r²SCAN+rVV10's energies, in the same gap, has (0/−1) shallow, about 0.058 eV from the valence-band top by a hydrogen-like model.", "At a charge of −1, it has 3 Se at 2.48 Å and 1 Te at 2.67 Å, where Zn had 3 Se at 2.46 Å and 1 Te at 2.61 Å.", "In HSE06 some of the charge is in a band at a charge of 0, so that state is left out.", "These further numbers aren't settled. A state at a charge of 0 isn't counted, since some of the charge is in a band. If it is counted, then by HSE06's own states, at 0 and −1, (0/−1) lies 0.24 eV above the valence-band top. The energy of so spread a hole depends on the cell. At its one k-point, the perfect crystal's highest filled level lies 0.09 eV below the valence-band top, and the hole gains up to 0.11 eV by exchange with itself."]}, "run_times": {"this_property": ["Our DFT code, r²SCAN single point (12 atoms, 36 k-points): 19 s on 4 vCPUs (Intel Xeon Platinum 8259CL).", "Our DFT code, r²SCAN single point (12 atoms, 135 k-points): 13 s on 16 vCPUs (Intel Xeon).", "Our DFT code, r²SCAN single point with band energies (12 atoms, 36 k-points, bands at 64 k-points): 9 s on 16 vCPUs (AMD EPYC).", "Our DFT code, r²SCAN single point with band energies, 2 runs (12 atoms): 10 s (36 k-points, bands at 5 k-points) and 36 s (4×4×4 k-mesh, bands at 4 k-points) on 4 vCPUs.", "Our DFT code, HSE06 single point (12 atoms, 36 k-points): 76 s on 16 vCPUs (AMD EPYC).", "Our DFT code, r²SCAN DFPT Γ-point phonons, permittivity and Born charges with their ground state (12 atoms, 60 k-points, 6×6×6 k-mesh for the density and further k-points of its own for the field's response): 10 s on one H100 GPU.", "pydefect, finite-size charge corrections, 10 runs: 2 to 3 s each on 4 vCPUs (AMD EPYC), summing to 22 s.", "Its runs, timed or not, include those on the perfect crystal, and the semilocal search for the defect's structures."]}}